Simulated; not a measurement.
{"formula": "InIrSe3", "space_group": "R-3", "property": "Bader charges", "method": {"name": "r²SCAN+rVV10, with Bader's analysis of the density", "program": "our DFT code", "known_error": "In our tests on over 100 crystals, our DFT code's and VASP's mean charges of an element differed by 0.01 e in the median, and by about 0.3 e at most, in perchlorates, where our DFT code's match a calculation with all the electrons."}, "notes": ["A Bader charge is not an oxidation state: in a salt it's usually smaller, and in an alloy it also counts how the atoms share the space.", "Our own script averages the atoms' charges, and gives any maximum of the density on a bond between two like atoms of a non-metal or metalloid to those atoms.", "The values leave out spin–orbit coupling."], "caution": "The crystal's structure or ground state is in some doubt; see the notes after the results.", "structure": {"cell": {"a": 6.573, "c": 19.561}, "sites": [["In", "3a", 0, 0, 0], ["In", "3b", 0, 0, 0.5], ["Ir", "6c", 0, 0, 0.1743], ["Se", "18f", 0.0161, 0.3159, 0.9021]], "relaxed_in": "r²SCAN+rVV10", "starting_structure": "a calculated one from the Alexandria database"}, "values": {"mean_charges_e": {"In": 1.17, "Ir": 0.27, "Se": -0.48}, "mean_basin_volumes_Å3": {"In": 18.0, "Ir": 17.8, "Se": 28.4}}, "ground_state": {"method": "r²SCAN+rVV10", "program": "our DFT code", "energy_above_hull_meV_per_atom": 63, "magnetic_order": "none"}, "notes_on_the_results": {"notes": ["The remaining notes are on the crystal's structure and ground state.", "In r²SCAN+rVV10, a gap as narrow as this crystal's is often half the real one, or less."]}, "run_times": {"this_property": ["Our DFT code, r²SCAN+rVV10 single point with Bader charges (10 atoms, 196 k-points): 35 s on 4 vCPUs (AMD EPYC)."]}}